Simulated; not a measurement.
{"formula": "MnRhAs2", "space_group": "P-3m1", "property": "optical response and colour of a metal", "method": {"name": "r²SCAN", "program": "dft", "known_error": "In our tests on 21 metals, its reflectance near 633 nm missed the measured one by 4 percentage points in the median, but by 19 to 28 in copper, TiN and AuAl₂, and in an earlier test by 38 in VN."}, "notes": ["The spectrum is that of independent particles, without local fields or spin–orbit coupling. The free electrons' damping isn't calculated, but taken as 0.1 eV. The transitions between bands are smeared by 0.1 eV, and their lifetimes, which would smooth peaks and dips, are left out.", "A reflectance is a flat surface's at normal incidence, and the colour is that of its mirror reflection in daylight. They and ε are means over polarisations. The film is free-standing and has that mean ε, and the sunlight is AM1.5G. The sphere is far smaller than the wavelength, and a value for a range is a mean over photon energy.", "These are the figures of the magnetic order that is given, and can change much with that order. The plasma energy and colour can be far off if the moments are false.", "The lowest plasmon is taken as the first energy at which ε₁ rises through zero with an ε₂ under 2, or under 5 if that zero is sharp. The strongest peak of energy loss can lie far higher. Over 8 eV ε₁ often grazes zero, so the plasmon can be many eV wide, and another zero could have counted. Its energy hasn't been tested against measurement.", "The remaining notes are on the crystal's structure and ground state.", "r²SCAN can give a metal moments that are too large, or that the real one lacks, and can choose the wrong order."], "caution": "The crystal's structure or ground state is in some doubt; see the notes after the results.", "structure": {"cell": {"a": 3.823, "c": 5.393}, "sites": [["Mn", "1a", 0, 0, 0], ["Rh", "1b", 0, 0, 0.5], ["As", "2d", "1/3", "2/3", 0.2717]], "relaxed_in": "r²SCAN", "starting_structure": "a calculated one from the Open Quantum Materials Database"}, "values": {"unscreened_plasma_energy_of_free_electrons_eV": 4.81, "least_unscreened_plasma_energy_over_polarisations_eV": 4.51, "polarisation_of_plasmon_and_onset": "none, as they are those of the mean ε", "lowest_plasmon_eV": 19.21, "interband_onset_eV": null, "reflectance_percent": {"450 nm": 49, "550 nm": 52, "633 nm": 50, "650 nm": 52}, "permittivity_at_633_nm": {"ε1": 0.07, "ε2": 17}, "interband_ε2": {"0.5 eV": 41, "0.75 eV": 37, "1 eV": 31, "1.25 eV": 24, "1.5 eV": 20, "2 eV": 16, "3 eV": 12, "5 eV": 8.9}, "colour_CIELAB": {"L*": 77, "a*": -2, "b*": 2, "C*": 3}, "sunlight_absorbed_by_an_opaque_piece_percent": 43, "daylight_through_a_10_nm_film_percent": 25, "width_of_hyperbolic_range_eV": 0.0, "absorption_of_a_small_sphere_in_water_um2_per_um3": {"400 to 700 nm": 17, "700 to 1350 nm": 6.2}, "mean_interband_ε2_from_800_to_2500_nm": 30}, "ground_state": {"method": "r²SCAN", "program": "dft", "energy_above_hull_meV_per_atom": 57, "magnetic_order": "ferromagnetic", "kind_of_order_is_decided_in_this_method": false}, "notes_on_the_results": {"notes": ["The free electrons' plasma energy is 4.81 eV (5.0 across c and 4.5 along c). The mean ε₁ first rises through zero at 1.95 eV, but with an ε₂ of 17 that is too damped to count as a plasmon. The lowest zero that is sharp, or has little loss, is the plasmon at 19.21 eV.", "The mean ε₂ of the transitions between bands is already over 1 at 0.3 eV, the lowest energy that is looked at, so no onset is given. A clear window, in which it stays under 1 just above the plasmon, is looked for only where the plasmon lies under 5 eV.", "At 633 nm, by axis, ε is −0.71 + 18i across c and 1.6 + 14i along c. Depending on the polarisation, it reflects 53% across c and 46% along c, a contrast of 6 points by the unrounded values.", "The absorption of a small sphere of it in water has no strong, clear peak between 0.5 and 5 eV, but rises to 54 μm² per μm³ by 5 eV. The sphere's plasmon needs ε₁ near −3.5 and a small ε₂.", "From 3.18 eV to 3.91 eV, ε₁ is negative for one polarisation and positive for another, and that is the widest of several such stretches. But to count as hyperbolic it has to be larger in size than ε₂ in both, and no such range is 0.05 eV wide. Within that stretch it comes nearest at 3.76 eV, where ε is −1.4 + 9.4i across c and 1.4 + 9.7i along c.", "The remaining notes are on the crystal's structure and ground state.", "The crystal's relaxation moved far from the starting structure.", "The crystal's relaxation began in space group P2_1/m with 8 atoms in the primitive cell, and ended within 0.03 Å of the higher symmetry of space group P-3m1.", "The magnetic order is undecided, since the lowest states are too close to rank with confidence."]}, "run_times": {"this_property": ["r²SCAN single point with independent-particle optics (4 atoms, 3,179 k-points, 65 bands, k·p interpolation between the k-points, spin-polarised): 82 s on 16 vCPUs (AMD EPYC)."]}}